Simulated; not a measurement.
{"formula": "V6CoRh", "space_group": "Pm-3", "property": "plasma frequency and Fermi velocity", "method": {"name": "r²SCAN", "program": "The DFT code and BoltzTraP2 26.3.1", "known_error": "In our tests on 28 metals, its plasma frequencies missed the measured ones by 13% in the median and were mostly too high, most of all in the magnets Fe and FeSn, at 1.7 and 2.6 times the measured."}, "notes": ["BoltzTraP2 interpolated the bands from 1110 irreducible k-points. The sums over the Fermi surface are at 300 K, without spin–orbit coupling, averaged over magnetic domains. The plasma frequency is Drude's, unscreened. All electrons are taken to have one mean free path λ, which isn't calculated. Correlations that make electrons heavier are left out.", "These are the figures of the magnetic order that is given, and can change much with that order.", "The remaining notes are on the crystal's structure and ground state.", "r²SCAN puts the magnetic metals Cr, Fe and Co too low in energy beside many of their compounds, so one that has been made can seem unstable, most of all where that element is among its competing phases."], "caution": "The crystal's structure or ground state is in some doubt; see the notes after the results.", "structure": {"cell": {"a": 4.686}, "sites": [["V", "6f", 0.2458, 0, 0.5], ["Co", "1a", 0, 0, 0], ["Rh", "1b", 0.5, 0.5, 0.5]], "relaxed_in": "r²SCAN", "starting_structure": "a calculated one from the Materials Project"}, "values": {"plasma_frequency_eV": 3.1, "rms_fermi_velocity_1e5_m_per_s": 2.99, "resistivity_times_mean_free_path_1e-16_ohm_m2": 16.4}, "ground_state": {"method": "r²SCAN", "program": "dft", "energy_above_hull_meV_per_atom": 11, "magnetic_order": "antiferromagnetic", "kind_of_order_is_decided_in_this_method": false}, "notes_on_the_results": {"notes": ["On their own k-mesh, these sums have 0.53 states per eV and atom at the Fermi level.", "The remaining notes are on the crystal's structure and ground state.", "The magnetic order is undecided, since the lowest states are too close to rank with confidence. Only some starts reach its moments, and DFT often gives such a metal moments that the real one lacks, so this one's may not be real."]}, "run_times": {"this_property": ["r²SCAN single point with band energies, 10 runs (16 atoms, 432 k-points, spin-polarised): from 38 s (bands at 72 k-points) to 84 s (bands at 320 k-points) on 16 vCPUs (AMD EPYC), summing to 9.9 min.", "BoltzTraP2, band interpolation and Boltzmann transport, 4 runs (16 atoms): from 8 s (30 bands, 72 irreducible k-points) to 14 s (32 bands, 1,110 irreducible k-points) on 4 vCPUs (AMD EPYC), summing to 42 s.", "Together these used 2.7 vCPU-hours."]}}